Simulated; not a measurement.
{"series": "The resistance of grain boundaries in WC (WC type): twins by 180° on planes through [0001]", "what_changes": "twice the plane's angle to (11-20). A member keeps its usual name, which may be another description of the same boundary.", "about": "These values are gathered from the members' own records, and the series may have further members that aren't given here. A pair of members is compared in the methods that have both. The methods disagree on it if two put it in opposite orders, each by more than any stated margin, and it's otherwise too close to tell if one is within that margin. Signs are counted likewise. A percentage is null where the mean size is within the margin. Agreement between methods doesn't show that they're right.", "quantities": [{"quantity": "the specific resistance at 300 K, in fΩ m²", "methods_and_checks": ["Landauer transmission from plane-wave DFT, in r²SCAN, PBEsol, LAK (the meta-GGA of Lebeda, Aschebrock and Kümmel) and PBEsol+SOC (with spin–orbit coupling), across one flat, ordered boundary that r²SCAN relaxed from potentials' proposals. The resistance leaves out the perfect crystals' ballistic one. We found no usable measurement of the resistance of a boundary or fault in such a compound. On elemental metals' clean boundaries this method missed its lab check, as in earlier studies, since real polycrystals resisted up to several times as much."], "members": [{"member": "Σ19 (32-50) twin boundary, at 13.2°", "r²SCAN": 10.6, "PBEsol": 10.0, "LAK": 11.3, "PBEsol+SOC": 10.6}, {"member": "Σ7 (21-30) twin boundary, at 21.8°", "r²SCAN": 13.8, "PBEsol": 12.5, "LAK": 15.7, "PBEsol+SOC": 13.7}, {"member": "Σ13 (31-40) twin boundary, at 32.2°", "r²SCAN": 20.3, "PBEsol": 17.2, "LAK": 25.4, "PBEsol+SOC": 16.8}, {"member": "Σ7 (41-50) twin boundary, at 38.2°", "r²SCAN": 7.63, "PBEsol": 6.46, "LAK": 11.8, "PBEsol+SOC": 7.55}], "agreement": {"margin": 0.02, "all methods": {"on_each_member's_sign": {"agree": 4, "disagree": 0}, "on_each_pair's_order": {"agree": 5, "disagree": 1}}, "PBEsol against r²SCAN": {"on_each_member's_sign": {"agree": 4, "disagree": 0}, "on_each_pair's_order": {"agree": 6, "disagree": 0}, "mean_difference": -1.54, "mean_absolute_difference_as_percent_of_the_mean_size": 11.8, "mean_absolute_difference_in_changes_between_members_as_percent_of_their_mean_size": 18.5}, "LAK against r²SCAN": {"on_each_member's_sign": {"agree": 4, "disagree": 0}, "on_each_pair's_order": {"agree": 5, "disagree": 1}, "mean_difference": 2.97, "mean_absolute_difference_as_percent_of_the_mean_size": 22.7, "mean_absolute_difference_in_changes_between_members_as_percent_of_their_mean_size": 37.5}, "PBEsol+SOC against r²SCAN": {"on_each_member's_sign": {"agree": 4, "disagree": 0}, "on_each_pair's_order": {"agree": 6, "disagree": 0}, "mean_difference": -0.92, "mean_absolute_difference_as_percent_of_the_mean_size": 7.0, "mean_absolute_difference_in_changes_between_members_as_percent_of_their_mean_size": 25.5}}}]}